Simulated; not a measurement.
{"formula": "Sr7Sb3O2", "space_group": "I4/mmm", "property": "orbital make-up of the electronic states", "method": {"name": "r²SCAN+rVV10, with Löwdin's projections of the states", "program": "our DFT code", "known_error": "In our tests on 61 crystals, our DFT code and VASP agreed within 0.05 eV on a centre and 1 point on a share nine times in ten, but another choice of orbitals often changes a share by 10 to 60% of itself, and typically moves a centre by 0.1 eV, or by 0.3 for an early metal's d and 0.7 for a metal's p."}, "notes": ["Our DFT code projects the states on free atoms' orbitals, made orthogonal by Löwdin's method, and our own script averages over energy, so counts and shares are approximate.", "A shell's centre is the mean energy of the middle 80% of its filled states, over all its element's atoms, and its marks are the means around their 10% and 90% points. Its count includes its share of the bonds, so a formally empty shell has one too.", "What a shell has below the lowest energy that is counted, as in the 2s bands of N, O and F, is left out, so its count can be short.", "Energies are from the Fermi level, and states are counted down to −12 eV, or −17 for Sb 5s. A shell may have gaps between its marks, so its centre is a mean and needn't be a level. Weight in a distant band can pull a mark far out, and the centre too.", "Densities of states are of both spins, and are converged to about 5%, except beside narrow peaks and in dips. Those at the Fermi level are averaged over about 0.1 eV, so beside a steep edge they take in its tail.", "The rest of the states lies in shells that aren't named, such as most elements' outer s, or in no orbital, as between the atoms. Most metals' empty p shells aren't projected on, so their neighbours' counts and shares take in part of that weight.", "The empty d shell of Sr is projected on for the shares, and not for the counts.", "The d shell of Sr is wide enough to take in part of the neighbours' states, so its weight at the Fermi level can be too high.", "These states are calculated without spin–orbit coupling, which would split Sb 5p."], "structure": {"cell": {"a": 5.004, "c": 27.47}, "sites": [["Sr", "2a", 0, 0, 0], ["Sr", "4e", 0, 0, 0.2004], ["Sr", "8g", 0, 0.5, 0.0945], ["Sb", "2b", 0, 0, 0.5], ["Sb", "4e", 0, 0, 0.3212], ["O", "4e", 0, 0, 0.0917]], "relaxed_in": "r²SCAN+rVV10", "starting_structure": "a calculated one from the Alexandria database"}, "values": {"filled_shells": {"Sb 5s": {"electrons_per_atom": 1.8, "centre_eV": -10.04, "lower_mark_eV": -10.3, "upper_mark_eV": -9.8}, "Sb 5p": {"electrons_per_atom": 4.9, "centre_eV": -3.21, "lower_mark_eV": -4.0, "upper_mark_eV": -2.6}, "O 2p": {"electrons_per_atom": 5.4, "centre_eV": -5.34, "lower_mark_eV": -5.9, "upper_mark_eV": -4.7}}, "states_at_the_fermi_level_per_eV_per_atom": 0.29, "mean_states_per_eV_per_atom_in_ranges_from_the_fermi_level": {"−1.5 to 0 eV": 0.056, "−0.3 to 0 eV": 0.18, "0 to 0.3 eV": 0.53, "0 to 1.5 eV": 0.91}, "shares_at_the_fermi_level_percent": {"Sr 4d": 86, "Sb 5p": 5, "O 2p": 1, "the rest": 8}, "states_at_the_fermi_level_per_eV_per_atom_of_its_element": {"Sr 4d": 0.43, "Sb 5s": 0.005, "Sb 5p": 0.056, "O 2p": 0.015}}, "ground_state": {"method": "r²SCAN+rVV10", "program": "our DFT code", "energy_above_hull_meV_per_atom": 53, "magnetic_order": "none"}, "notes_on_the_results": {"notes": ["Within 1.5 eV of the Fermi level the density of states, per eV and atom and averaged over about 0.1 eV, is highest (1.24) at +0.75 eV. Unaveraged, it is under 0.002, as in a gap or a very light band, from about −2.10 to −0.90 eV."]}, "run_times": {"this_property": ["Our DFT code, r²SCAN+rVV10 single point with density of states, 2 runs (12 atoms, 7×7×7 k-mesh, 14×14×14 k-mesh for the density of states): 51 to 56 s each on 16 vCPUs (AMD EPYC).", "Of these, the runs added for the analysis of the shells (methods run: r²SCAN+rVV10) used 15 vCPU-minutes.", "Of these, the runs added for the analysis of the Fermi level (methods run: r²SCAN+rVV10) used 14 vCPU-minutes.", "A calculation may also rest on runs that weren't added for it."]}}